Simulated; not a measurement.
{"formula": "La6IrSe3S2", "space_group": "C2/m", "property": "Mössbauer parameters", "of": {"nucleus": "193Ir"}, "method": {"name": "r²SCAN+rVV10", "program": "dft", "known_error": "These runs use's own PAW data, which differ from the ground state's."}, "notes": ["Spin–orbit coupling is left out, which can move the gradients at and beside Ir. In our tests it moved some heavy elements' by next to nothing, and Bi's in Bi₂Se₃ by over half."], "structure": {"cell": {"a": 18.658, "b": 4.194, "c": 8.556, "beta": 103.75}, "sites": [["La", "4i", 0.1634, 0, 0.0895], ["La", "4i", 0.1694, 0, 0.5746], ["La", "4i", 0.498, 0, 0.7692], ["Ir", "2a", 0, 0, 0], ["Se", "2c", 0, 0, 0.5], ["Se", "4i", 0.3315, 0, 0.1689], ["S", "4i", 0.3323, 0, 0.6655]], "relaxed_in": "r²SCAN+rVV10", "starting_structure": "a calculated one from the Alexandria database"}, "values": {"sites": {"Ir": {"isomer_shift_mm_per_s": 3.72, "quadrupole_splitting_mm_per_s": -3.77, "Vzz_1e21_V_per_m2": -22.6, "asymmetry": 0.7, "Vzz_axis": "towards a neighbouring La"}}}, "ground_state": {"method": "r²SCAN+rVV10", "program": "dft", "energy_above_hull_meV_per_atom": 7, "magnetic_order": "none"}, "notes_on_the_results": {"notes": ["The parameters are for atoms at rest. Velocities are for the γ ray of 73 keV. The splitting has the sign of eQVzz, for the ground level's tabulated quadrupole moment Q of +751 mb (Stone, IAEA, INDC(NDS)-0833, 2021).", "By Löwdin's projections in the DFT code, Ir's d orbitals hold 8.13 electrons, and dxy + dx²−y² − (dxz + dyz)/2 − dz² is +0.03, with z along the axis of Vzz. These counts move charge from anions to cations, so they compare only between sites with like neighbours, and to about 0.03 electron. A positive imbalance makes Vzz more positive, but uneven p orbitals, which aren't counted, often outweigh it.", "The isomer shift is against Ir metal, from the density at the nucleus by a straight line that is fitted to the measured shifts of 7 sites. So few sites make the known error itself unsure, and five of them are complex ions, which we calculated in salts of our own choice."]}, "run_times": {"this_property": ["r²SCAN+rVV10 single point with electric field gradients (12 atoms, 600 k-points): 3.0 min on 4 vCPUs (Intel Xeon).", "r²SCAN+rVV10 single point with electric field gradients on a coarser k-mesh as a check (12 atoms, 288 k-points): 2.5 min on 4 vCPUs (Intel Xeon).", "r²SCAN+rVV10 single point (12 atoms, 288 k-points): 27 s on 16 vCPUs (AMD EPYC).", "Together these used 29 vCPU-minutes."]}}